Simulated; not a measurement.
{"fragment": "SiOC(CF3)(CHC(CF3)(O))", "formula": "SiC5HO2F6", "face": "Rh(211)", "about": "Part of a network of reactions for the thermal atomic layer deposition of Rh on itself. The slab was cut from the crystal at rev-vdW-DF2's lattice (a = 3.811 Å), and is 8.4 Å thick, with its lowest 50% of atoms held. It has (111) terraces three atoms wide, between (100) steps. In rev-vdW-DF2's tests of this slab with Cl, CO and an adatom, a finer k-mesh than the energies' moved an energy of adsorption by up to 0.02 eV (1.3%), a wider cell (where the site was the same) by 0.006 eV (0.4%), and more held layers by 0.03 eV (1.7%), where the percentages are of those energies' mean size. The clean slab has no moment in rev-vdW-DF2, but r²SCAN+rVV10 has a magnetic state that is 2 meV an atom lower, which isn't used.", "method": "Plane-wave PAW DFT. rev-vdW-DF2 made the structures and vibrations, from starts that learned potentials proposed, and r²SCAN+rVV10, optB88-vdW and RPBE are single points on those structures. optB88-vdW is close kin to rev-vdW-DF2, so their agreement shows little, and RPBE has no dispersion, so it binds large fragments too weakly. A star marks what is adsorbed. Each fragment is alone in its cell on a clean face, where a film that grows is crowded and rough. Energies are electronic, with no zero-point energy unless they say so. The slab is Rh120, with its lowest 60 atoms held, in a cell of 1.78 nm² by 25 Å, with a dipole correction. Its k-mesh is 2×2 shifted for structures and 2×2 shifted for energies, which are extrapolated from a Gaussian smearing of 0.2 eV. Each energy had a search for lower electronic states. rev-vdW-DF2's also tested for a magnet, and the other methods have spin only where it found one. Free molecules and solids were relaxed in rev-vdW-DF2 too, in cells and meshes of their own, and each method has one cutoff for them and the slab. Atoms count as bonded within 1.22 times the sum of their covalent radii plus 0.1 Å, and hollows of different stacking aren't told apart. Wavenumbers are with the slab held still, so by the reduced mass the stretch of a bond to one of its atoms is too low, by up to about half where that atom is much the lighter.", "search": "The learned potential PET-MAD relaxed 112 starts, which were made by docking it at random sites. It then tried 96 changes to the lowest. Another learned potential relaxed 144 more starts. DFT relaxed 4 of the proposed structures.", "known_errors": ["Against 9 binding energies of H, O and small molecules on Ru, Rh and Ir, derived from measurements, the mean absolute error was 0.33 eV (29% of the mean size) in rev-vdW-DF2, 0.49 (43%) in r²SCAN+rVV10, 0.33 (29%) in optB88-vdW and 0.29 (25%) in RPBE. In rev-vdW-DF2, all of them were too strong. RPBE's error is mostly that of NH₃ and two alkanes, which it binds too weakly or not at all. In rev-vdW-DF2, 7 differences between them of over 0.2 eV (0.61 on average) were 25% off, and 100% had the right sign. So rev-vdW-DF2 missed our pass mark (0.2 eV and 25%, with differences under 50% off and 85% right in sign). Trends between faces are barely tested. No measured case had a halogen, a precursor or a large ligand, or was on Mo or a compound.", "A random 75 early fragments were searched again, about three times as hard and from another seed. In rev-vdW-DF2 that found a state over 0.1 eV lower (3% of a mean formation energy) in 6 of them, by at most 0.8 eV. The larger ones among them had had about 50 to 65 starts on PET-MAD, where later ones have 112."], "first_starts_that_became_something_else_on_PET-MAD": {"cyclo[C(CF3)(CHC(CF3)(O))OSi]*": 25, "cyclo[C(CF3)CHC(CF3)OSiO]*": 7, "[F][C]([F])([F])[C]1[CH][C]2([C]([F])([F])[F])[O][Si]2[O]1*": 4, "hfac* + Si*": 2, "others": 6}, "formation_energy_eV": {"reaction": "2 H2O(g) + 5 CH4(g) + SiH4(g) + 6 HF(g) → SiOC(CF3)(CHC(CF3)(O))* + 16.5 H2(g)", "rev-vdW-DF2": 5.22, "r²SCAN+rVV10": 5.29, "optB88-vdW": 5.07, "RPBE": 8.93, "range": "3.86 eV, 63% of their mean size (0.22 eV without RPBE)", "signs": "agree"}, "in_rev-vdW-DF2": {"bonded": "O to 1 Rh; C to 1 Rh (×3); Si to 5 Rh", "bonds_to_the_slab_Å": {"O1–Rh(s)": [2.04], "C2–Rh(s)": [2.16], "C3–Rh(s)": [2.22], "C5–Rh(s)": [2.11], "Si7–Rh(s)": [2.34, 2.37, 2.44, 2.45, 2.71]}, "own_bonds_Å": {"O1–C2": 1.32, "C2–C3": 1.45, "C3–C5": 1.49, "C5–O6": 1.43, "O6–Si7": 1.69, "C5–C8": 1.56, "C8–F9": 1.35, "C8–F10": 1.36, "C8–F11": 1.35, "C2–C12": 1.53, "C12–F13": 1.35, "C12–F14": 1.36, "C12–F15": 1.35}, "bader_charge_e": -0.03, "bader_charges_e": {"O1": -0.98, "C2": 0.64, "C3": -0.08, "C5": 0.39, "O6": -1.27, "Si7": 1.45, "C8": 1.75, "F9": -0.61, "F10": -0.64, "F11": -0.65, "C12": 1.76, "F13": -0.61, "F14": -0.64, "F15": -0.63}, "work_function_eV": {"clean": 5.14, "with_it": 5.57}, "d_band_centre_of_the_bonded_atoms_when_clean_eV": -1.72, "largest_move_of_a_slab_atom_Å": 0.26, "wavenumbers_cm-1": "42 43 52 56 69 77 111 160 179 206 220 228 253 263 291 312 333 365 393 435 457 480 503 534 551 592 641 668 693 748 780 813 862 937 1015 1062 1071 1080 1099 1109 1173 1200 1285 1359 3061", "poses_and_their_eV_above_it_on_the_structures_mesh": [["O to 1 Rh; C to 1 Rh (×3); Si to 5 Rh", 0.0], ["O to 2 Rh; C to 1 Rh (×3); Si to 5 Rh", 0.01], ["O to 2 Rh; C to 1 Rh (×3); Si to 5 Rh", 0.07], ["O to 1 Rh; C to 1 Rh (×3); Si to 5 Rh", 0.07]], "structure_Å": "O1 0.00 0.00 1.87; C2 -0.76 1.05 2.09; C3 -2.19 1.09 1.90; H4 -2.72 1.95 2.33; C5 -3.07 -0.08 1.61; O6 -4.45 0.21 1.84; Si7 -5.36 -0.35 0.53; C8 -2.85 -1.35 2.49; F9 -3.02 -1.00 3.79; F10 -3.78 -2.30 2.20; F11 -1.65 -1.95 2.40; C12 -0.11 2.08 3.01; F13 -0.03 1.60 4.27; F14 -0.82 3.24 3.07; F15 1.14 2.39 2.61; Rh(s) -0.33 -0.88 0.05; Rh(s) -1.12 1.80 0.09; Rh(s) -2.86 -0.07 -0.48; Rh(s) -5.27 0.96 -1.41; Rh(s) -4.72 -1.75 -1.36; Rh(s) -7.52 0.50 0.02; Rh(s) -6.93 -2.16 0.05"}, "run_times": ["a search for a fragment's poses with the learned potential PET-MAD (135 atoms): 1,378 s on 16 vCPUs (AMD EPYC).", "relaxations with a learned potential, and not DFT (135 atoms): 35 s on one shared H100.", "rev-vdW-DF2 relaxation of a slab, 5 runs (120 to 135 atoms): 124 to 400 s each on 16 vCPUs (AMD EPYC, Intel Xeon).", "rev-vdW-DF2 single point on a slab, with a search for lower electronic states, 4 runs (120 to 135 atoms): 351 to 1,413 s each on 16 vCPUs (AMD EPYC, Intel Xeon).", "r²SCAN+rVV10 single point on a slab, with a search for lower electronic states, 2 runs (120 to 135 atoms): 295 to 343 s each on 16 vCPUs (AMD EPYC).", "optB88-vdW single point on a slab, with a search for lower electronic states, 2 runs (120 to 135 atoms): 85 to 136 s each on 16 vCPUs (AMD EPYC, Intel Xeon).", "RPBE single point on a slab, with a search for lower electronic states, 2 runs (120 to 135 atoms): 126 to 174 s each on 16 vCPUs (AMD EPYC, Intel Xeon).", "rev-vdW-DF2 force constants of an adsorbate by finite differences in the DFT code, 3 runs (135 atoms): 1,457 to 3,073 s each on 16 vCPUs (AMD EPYC)."]}